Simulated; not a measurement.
{"formula": "Y3NiPt8", "space_group": "Cm", "property": "magnetic ground state among collinear orders", "method": {"name": "r²SCAN", "program": "dft", "known_error": "On metals of V to Ni other than oxides and halides in our tests, it told rightly whether a magnet has a net moment or is an antiferromagnet in 82 of 96, made strong magnets' net moments 14% too large on average, and gave moments to 13 of 22 that have no magnetic order. Its competing phases and elements may have used any of our builds. Put on one zero, their energies agreed within 0.13 meV per atom in nine of ten, but about one magnetic run in fifty ended in another state."}, "notes": ["The moments are spins alone, and a site's is that within a sphere whose radius is about 0.4 of its atom's shortest bond.", "A label such as Pt2 counts that element's sites, in the structure's order.", "The values with spin–orbit coupling rest on a further run, with no atom moved and the spins started along c. All the others leave it out.", "Plain r²SCAN's moments in the antiferromagnetic metals that we tested were about right where the measured ones are large, but 1 to 2 μB too high where those are about 2 μB or less. Plain r²SCAN also gives moments, small or large, to many metals that have no magnetic order."], "caution": "Some of these results are doubtful; see the notes after them.", "values": {"magnetic_order": "antiferromagnetic", "kind_of_order_is_decided_in_this_method": false, "net_moment_μB_per_formula_unit": 0.0, "site_moments_μB": {"Ni": [0.84, -0.84], "Pt2": [0.03, -0.03], "Pt3": [0.03, -0.03]}, "with_spin_orbit": {"sizes_of_spin_moments_μB": {"Ni": 0.82}}, "without_it_on_the_same_k_points": {"sizes_of_spin_moments_μB": {"Ni": 0.83}}, "list_of_orders_from_another_structure_or_filling": [{"order": "the ground state's order (spins opposed in 2/3 of the Ni–Ni pairs at 5.35 Å and 2/3 at 9.29 Å)", "energy_meV_per_magnetic_atom": -17.0}, {"order": "spins opposed in 2/3 of the Ni–Ni pairs at 5.35 Å and 1/3 at 9.29 Å", "energy_meV_per_magnetic_atom": -6.6}, {"order": "parallel spins", "energy_meV_per_magnetic_atom": 0}, {"order": "spins opposed in none of the Ni–Ni pairs at 5.35 Å and all at 9.29 Å", "energy_meV_per_magnetic_atom": 0.2}]}, "structure": {"cell": {"a": 9.355, "b": 5.323, "c": 9.233, "beta": 109.03}, "sites": [["Y", "2a", 0, 0, 0], ["Y", "2a", 0.1239, 0, 0.3931], ["Y", "2a", 0.5018, 0, 0.5658], ["Ni", "2a", 0.6855, 0, 0.9459], ["Pt", "2a", 0.0473, 0, 0.7075], ["Pt", "2a", 0.2972, 0, 0.9583], ["Pt", "2a", 0.5708, 0, 0.1846], ["Pt", "2a", 0.7977, 0, 0.4577], ["Pt", "4b", 0.2941, 0.2499, 0.7095], ["Pt", "4b", 0.3309, 0.2494, 0.2197]], "relaxed_in": "r²SCAN", "starting_structure": "a calculated one from the Alexandria database"}, "ground_state": {"method": "r²SCAN", "program": "dft", "energy_above_hull_meV_per_atom": 86}, "notes_on_the_results": {"notes": ["By their coarse meshes of k-points, the list's energies can be several meV off.", "The runs in the list of orders had another structure, spin state or filling of the orbitals than the ground state, so their energies don't measure the coupling of its spins.", "The crystal's relaxation began in space group R3m with 12 atoms in the primitive cell, and didn't keep that symmetry.", "The magnetic order is undecided, since the lowest states are too close to rank with confidence. One of them has a net moment of 0.9 μB per formula unit, and the values are for another. Spins are parallel out to 5.32 Å, and opposed in all of the Ni–Ni pairs at 5.38 Å. The spins form alternating (100) layers, 4.4 Å apart.", "This is the lowest state found from five collinear starts. The list's distances and energies, per Ni, are from rougher runs with fewer k-points, on the structure to which parallel spins first relaxed. With the two compared states relaxed and with the full k-points, this state lies 1.5 meV per Ni below parallel spins. The list leaves out the state without moments, which lies at +49.", "Parallel spins gain 87 meV per Ni by a distortion that changes the crystal's symmetry, to which an opposed order led, and the comparison allows for that."]}}